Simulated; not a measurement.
{"formula": "MnMoF6", "space_group": "R-3", "property": "magnetic ground state among collinear orders", "method": {"name": "r²SCAN+U (U = 1.7 eV on Mn and 2.7 eV on Mo)", "program": "dft", "known_error": "On oxides and halides with a U in our tests, it told rightly whether a magnet has a net moment or is an antiferromagnet in 158 of 184, missed measured ordered moments by 0.3 μB on average, and gave an order to 10 of 11 that really have none. Its competing phases and elements may have used any of our builds. Put on one zero, their energies agreed within 0.13 meV per atom in nine of ten, but about one magnetic run in fifty ended in another state."}, "notes": ["The moments are spins alone, and a site's is that within a sphere whose radius is about 0.4 of its atom's shortest bond. That holds only a third to three quarters of a 4d or 5d ion's spin.", "The gap in r²SCAN+U may be too narrow, but a U on Mo or W can also open a gap in a crystal that is really a metal."], "caution": "Some of these results are doubtful; see the notes after them.", "structure": {"cell": {"a": 5.188, "c": 14.522}, "sites": [["Mn", "3a", 0, 0, 0], ["Mo", "3b", 0, 0, 0.5], ["F", "18f", 0.0158, 0.3794, 0.2477]], "relaxed_in": "r²SCAN+U (U = 1.7 eV on Mn and 2.7 eV on Mo)", "starting_structure": "a guess, made by putting other elements into another crystal's structure, and relaxing or resizing it with learned potentials"}, "values": {"magnetic_order": "ferrimagnetic", "kind_of_order_is_decided_in_this_method": true, "net_moment_μB_per_formula_unit": 3.0, "magnetisation_T": 0.31, "site_moments_μB": {"Mn": 4.26, "Mo": -1.1}, "list_of_orders": [{"order": "the ground state's order (spins opposed in all of the Mn–Mo pairs at 3.86 Å and none of the Mn–Mn pairs at 5.21 Å)", "energy_meV_per_magnetic_atom": -13.8}, {"order": "spins opposed in 2/3 of the Mn–Mo pairs at 3.86 Å and 2/3 of the Mn–Mn pairs at 5.21 Å", "energy_meV_per_magnetic_atom": -9.3}, {"order": "spins opposed in half of the Mn–Mo pairs at 3.86 Å and 2/3 of the Mn–Mn pairs at 5.21 Å", "energy_meV_per_magnetic_atom": -7.3}, {"order": "parallel spins", "energy_meV_per_magnetic_atom": 0}]}, "ground_state": {"method": "r²SCAN+U", "program": "dft", "energy_above_hull_meV_per_atom": 0}, "notes_on_the_results": {"notes": ["By their coarse meshes of k-points, the list's energies can be several meV off.", "Spins are opposed in all of the Mn–Mo pairs at 3.85 Å and in none of the Mn–Mn pairs at 5.19 Å. The pairs that F bridges at over 140° are Mn–F–Mo at 3.85 Å (142°), all opposed.", "This is the lowest state found from six collinear starts. The list's distances and energies, per Mn or Mo atom, are from rougher runs with fewer k-points, on the structure relaxed from parallel spins. With the two compared states relaxed and with the full k-points, this state lies 14.3 meV per Mn or Mo atom below parallel spins. The list leaves out further states, from −7.1 up.", "The electrons with a U may settle in several states, and this is the lowest that a search found in this cell."]}}